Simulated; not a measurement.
{"material": "Ga0.75Sc0.25N with Al on 33.3% of the cation sites, stress-free", "series": ["Ga0.75Sc0.25N with n Al on cation sites, in a cell of 48 formula units, stress-free: the number n changes"], "method": "Plane-wave PAW DFT in our DFT code, with static nuclei, in a neutral periodic cell of 48 formula units, Ga20Al16Sc12N48. Structures were searched with the learned potential PET-MAD, which also proposed the steps, and relaxed on r²SCAN+rVV10's forces at the k-point (¼, ¼, ¼). Values in r²SCAN, PBEsol and LDA are each relaxed again in that functional, on its own lattice, and HSE06's are single points on the r²SCAN+rVV10 structures. Energies, gaps and charges are taken on four k-points that include Γ, after a search for lower electronic states, which also tries spin in the main method, and in the others if the gap is narrow. A gap is between the last filled and the first empty level there, a defect's included. The smooth cutoff is centred at 570 eV, or 510 eV in HSE06. The cell's size and c/a are free, and it keeps its hexagonal or cubic shape. The cations are in one fixed quasi-random arrangement. Coordinations are Hoppe's effective ones, with their weighted bond lengths. The layered structure is the wurtzite's own cell, relaxed with each column's mean buckling held at zero, so it needn't be a minimum. Rock salt and zinc blende have a quasi-random arrangement of their own. Two cells' levels are lined up by the mean electrostatic potential at their N atoms. There is no vibrational, surface or interface energy.", "known_errors": ["The checks against measurements give mean differences, for r²SCAN+rVV10 unless another method is named. Our marks were set beforehand. A value's is in brackets, and changes between compositions or stresses have to be within 50% of their size, with 80% going the right way.", "The lattice constant a, against AlScN and GaScN films: 0.8% off on 13 values (mark 1%); the changes are 31% off; 9 of 9 go the right way. This met our marks.", "The ratio c/a, against AlScN, AlBN, GaScN and ZnMgO films: 0.9% off on 20 values (mark 1.5%); the changes are 33% off; 12 of 12 go the right way. This met our marks.", "The HSE06 gap, against AlScN, AlBN, AlYN and ZnMgO films: 12% off on 13 values (mark 10%); the changes are 39% off; 7 of 8 go the right way. This missed our marks.", "The dopant's share past which rock salt is lower than wurtzite, against where it first appears in films: 33% off on 4 values (mark 25%). This missed our marks. It's 49% against 35 to 40% in AlScN, 37% against 58% in ZnMgO, and 19% against 30% in AlCrN.", "Other dopants weren't checked, nor the effects of vacancies or strain.", "VASP's r²SCAN+rVV10 differs by 1% on 7 energies (of 339 meV per formula unit on average).", "In undoped crystals, on 33 energies (of 350 meV per formula unit on average), the differences from the RPA are 3% for r²SCAN+rVV10, 5% for r²SCAN, 9% for PBEsol, 6% for LDA and 4% for HSE06.", "A doped cell's stress-free phases are searched twice, the second time harder. So a lower form may remain.", "Another quasi-random arrangement of the dopants changed 36 energies between phases by 5% on average, and 27 meV per formula unit at most."], "energy_over_the_wurtzite_phase_meV_per_formula_unit": {"layered hexagonal (held flat)": {"r²SCAN+rVV10": 209.2, "r²SCAN": 220.4, "PBEsol": 180.9, "LDA": 179.5, "HSE06": 213.4, "methods_agree_on_the_sign": "yes"}, "rock salt": {"r²SCAN+rVV10": 350.9, "r²SCAN": 402.0, "PBEsol": 297.2, "LDA": 286.4, "HSE06": 385.9, "methods_agree_on_the_sign": "yes"}, "zinc blende": {"r²SCAN+rVV10": 64.7, "r²SCAN": 64.2, "PBEsol": 59.2, "LDA": 60.3, "HSE06": 69.2, "methods_agree_on_the_sign": "yes"}}, "lowest_of_these": {"r²SCAN+rVV10": "wurtzite", "r²SCAN": "wurtzite", "PBEsol": "wurtzite", "LDA": "wurtzite", "HSE06": "wurtzite"}, "changes": {"from": "GaN with Sc on 25% of the cation sites, stress-free", "the layered hexagonal (held flat) phase's energy over the wurtzite phase's, in meV per formula unit": {"r²SCAN+rVV10": -59.0, "r²SCAN": -58.4, "PBEsol": -67.4, "LDA": -72.6, "HSE06": -62.7, "methods_agree_on_the_sign": "yes"}, "the rock salt phase's energy over the wurtzite phase's, in meV per formula unit": {"r²SCAN+rVV10": -121.5, "r²SCAN": -126.8, "PBEsol": -149.6, "LDA": -157.2, "HSE06": -150.9, "methods_agree_on_the_sign": "yes"}, "the zinc blende phase's energy over the wurtzite phase's, in meV per formula unit": {"r²SCAN+rVV10": 12.8, "r²SCAN": 12.6, "PBEsol": 12.4, "LDA": 13.2, "HSE06": 12.6, "methods_agree_on_the_sign": "yes"}, "the wurtzite phase's gap, in eV": {"r²SCAN+rVV10": 0.66, "r²SCAN": 0.67, "PBEsol": 0.59, "LDA": 0.59, "HSE06": 0.63, "methods_agree_on_the_sign": "yes"}, "the wurtzite phase's last filled and first empty levels, in eV": {"HSE06": [-0.4, 0.23]}}, "phases": {"wurtzite": {"search": "PET-MAD relaxed 51 starts, of which 51 kept this phase, and r²SCAN+rVV10 refined 2.", "r²SCAN+rVV10": {"a_A": 3.246, "c_A": 5.109, "c_over_a": 1.574, "mean_u": 0.3867, "least_and_most_buckling_of_a_column_A": [0.42, 0.66], "volume_per_cation_site_A3": 23.31, "by_element": {"Ga": {"coordination": 4.0, "bond_A": 1.955, "bader_charge_e": 1.64}, "Al": {"coordination": 4.0, "bond_A": 1.903, "bader_charge_e": 2.5}, "Sc": {"coordination": 4.0, "bond_A": 2.074, "bader_charge_e": 1.89}, "N": {"coordination": 3.9, "bond_A": 1.956, "bader_charge_e": -1.99}}}, "r²SCAN": {"a_A": 3.251, "c_A": 5.122}, "PBEsol": {"a_A": 3.249, "c_A": 5.111}, "LDA": {"a_A": 3.221, "c_A": 5.063}, "gap_eV": {"r²SCAN+rVV10": 3.49, "r²SCAN": 3.5, "PBEsol": 2.97, "LDA": 3.18, "HSE06": 4.29}}, "layered hexagonal (held flat)": {"r²SCAN+rVV10": {"a_A": 3.406, "c_A": 4.418, "c_over_a": 1.297, "mean_u": 0.5, "least_and_most_buckling_of_a_column_A": [0.0, 0.0], "volume_per_cation_site_A3": 22.2, "by_element": {"Ga": {"coordination": 4.2, "bond_A": 1.999, "bader_charge_e": 1.68}, "Al": {"coordination": 4.3, "bond_A": 1.96, "bader_charge_e": 2.51}, "Sc": {"coordination": 4.8, "bond_A": 2.116, "bader_charge_e": 1.89}, "N": {"coordination": 4.3, "bond_A": 2.01, "bader_charge_e": -2.01}}}, "r²SCAN": {"a_A": 3.41, "c_A": 4.433}, "PBEsol": {"a_A": 3.412, "c_A": 4.414}, "LDA": {"a_A": 3.384, "c_A": 4.369}, "gap_eV": {"r²SCAN+rVV10": 2.5, "r²SCAN": 2.5, "PBEsol": 2.03, "LDA": 2.13, "HSE06": 3.27}, "last_filled_and_first_empty_levels'_shifts_from_the_wurtzite_phase_eV": {"HSE06": [1.04, 0.02]}}, "rock salt": {"search": "PET-MAD relaxed 51 starts, of which 51 kept this phase, and r²SCAN+rVV10 refined 2.", "r²SCAN+rVV10": {"a_A": 4.238, "volume_per_cation_site_A3": 19.03, "by_element": {"Al": {"coordination": 5.9, "bond_A": 2.071, "bader_charge_e": 2.52}, "Sc": {"coordination": 5.9, "bond_A": 2.174, "bader_charge_e": 1.91}, "Ga": {"coordination": 5.9, "bond_A": 2.111, "bader_charge_e": 1.73}, "N": {"coordination": 5.8, "bond_A": 2.11, "bader_charge_e": -2.04}}}, "r²SCAN": {"a_A": 4.245}, "PBEsol": {"a_A": 4.24}, "LDA": {"a_A": 4.204}, "gap_eV": {"r²SCAN+rVV10": 2.47, "r²SCAN": 2.49, "PBEsol": 2.0, "LDA": 1.95, "HSE06": 3.31}, "last_filled_and_first_empty_levels'_shifts_from_the_wurtzite_phase_eV": {"HSE06": [0.73, -0.24]}}, "zinc blende": {"search": "PET-MAD relaxed 51 starts, of which 51 kept this phase, and r²SCAN+rVV10 refined 2.", "r²SCAN+rVV10": {"a_A": 4.541, "volume_per_cation_site_A3": 23.41, "by_element": {"Al": {"coordination": 4.0, "bond_A": 1.904, "bader_charge_e": 2.49}, "Sc": {"coordination": 4.0, "bond_A": 2.068, "bader_charge_e": 1.88}, "Ga": {"coordination": 4.0, "bond_A": 1.96, "bader_charge_e": 1.62}, "N": {"coordination": 3.9, "bond_A": 1.958, "bader_charge_e": -1.97}}}, "r²SCAN": {"a_A": 4.549}, "PBEsol": {"a_A": 4.544}, "LDA": {"a_A": 4.505}, "gap_eV": {"r²SCAN+rVV10": 3.34, "r²SCAN": 3.36, "PBEsol": 2.87, "LDA": 2.92, "HSE06": 4.11}, "last_filled_and_first_empty_levels'_shifts_from_the_wurtzite_phase_eV": {"HSE06": [-0.11, -0.29]}}}, "r²SCAN+rVV10_structure_of_the_wurtzite_phase": {"cell_A": [[9.738, 0.0, 0.0], [0.0, 11.244, 0.0], [0.0, 0.0, 10.217]], "fractional_positions": {"Ga": "0.9974 0.0062 0.0020; 0.9979 0.1651 0.2519; 0.1609 0.4137 0.2490; 0.9926 0.0022 0.5020; 0.9944 0.1711 0.7521; 0.9981 0.4981 0.9979; 0.1578 0.9171 0.2552; 0.9942 0.4980 0.5048; 0.1561 0.7509 0.5059; 0.1599 0.9188 0.7493; 0.3299 0.1732 0.2607; 0.5051 0.4104 0.2564; 0.3328 0.4955 0.0038; 0.5032 0.7482 0.9979; 0.5112 0.7518 0.5046; 0.5058 0.9154 0.7468; 0.6708 0.1607 0.2571; 0.8372 0.7482 0.0022; 0.6765 0.5009 0.5064; 0.8378 0.9140 0.7482", "Al": "0.1622 0.2520 0.9996; 0.1552 0.2532 0.5024; 0.1581 0.4167 0.7513; 0.0007 0.6703 0.2542; 0.9903 0.6634 0.7479; 0.5091 0.2469 0.5022; 0.5086 0.9199 0.2572; 0.8344 0.2494 0.9971; 0.6741 0.9982 0.5028; 0.8328 0.2492 0.5051; 0.6749 0.1659 0.7465; 0.8366 0.4170 0.7535; 0.6672 0.5009 0.9961; 0.8362 0.9170 0.2555; 0.8343 0.7505 0.5022; 0.6778 0.6695 0.7532", "Sc": "0.1558 0.7498 0.9928; 0.3306 0.0023 0.0081; 0.5031 0.2534 0.9988; 0.3336 0.9968 0.4830; 0.3278 0.1657 0.7366; 0.5051 0.4179 0.7395; 0.3321 0.6719 0.2463; 0.3284 0.4944 0.4881; 0.3331 0.6676 0.7418; 0.6736 0.9979 0.9958; 0.8352 0.4134 0.2443; 0.6694 0.6697 0.2439", "N": "0.9949 0.0009 0.1944; 0.1631 0.2481 0.1875; 0.9956 0.1691 0.4441; 0.1485 0.4088 0.4379; 0.9975 0.0057 0.6919; 0.1501 0.2596 0.6863; 0.9985 0.1734 0.9442; 0.1643 0.4133 0.9401; 0.0081 0.5117 0.1886; 0.1542 0.7548 0.1957; 0.9931 0.6647 0.4415; 0.1495 0.9128 0.4441; 0.9974 0.5001 0.6975; 0.1475 0.7515 0.6992; 0.9861 0.6570 0.9307; 0.1576 0.9254 0.9394; 0.3368 0.0009 0.2211; 0.5023 0.2439 0.2042; 0.3300 0.1845 0.4564; 0.5157 0.4091 0.4514; 0.3329 0.9863 0.6882; 0.5148 0.2406 0.6876; 0.3218 0.1749 0.9411; 0.5038 0.4276 0.9415; 0.3347 0.4882 0.2018; 0.5010 0.7666 0.1883; 0.3334 0.6781 0.4548; 0.5202 0.9143 0.4412; 0.3178 0.4916 0.6892; 0.5196 0.7494 0.6947; 0.3372 0.6616 0.9505; 0.4988 0.9106 0.9367; 0.6713 0.9952 0.2009; 0.8322 0.2386 0.1827; 0.6720 0.1625 0.4496; 0.8331 0.4096 0.4478; 0.6732 0.0027 0.6909; 0.8301 0.2549 0.6910; 0.6797 0.1713 0.9308; 0.8294 0.4129 0.9437; 0.6587 0.4955 0.1811; 0.8477 0.7580 0.1936; 0.6751 0.6657 0.4466; 0.8313 0.9131 0.4427; 0.6852 0.5093 0.6979; 0.8353 0.7488 0.6880; 0.6712 0.6645 0.9432; 0.8461 0.9097 0.9378"}}, "run_times": ["one phase's search with PET-MAD, and its r²SCAN+rVV10 relaxations in our DFT code, 6 runs (96 atoms): 63 to 197 s each on 8 vCPUs (AMD EPYC, Intel Xeon).", "one route's r²SCAN+rVV10 relaxations and elastic bands in our DFT code, with starts and steps from PET-MAD (96 atoms): 585 s on 8 vCPUs (AMD EPYC).", "r²SCAN+rVV10 single points in our DFT code, with a search for lower electronic states and Bader charges (96 atoms): 802 s on 8 vCPUs (Intel Xeon).", "the phases, bands and saddle relaxed again in r²SCAN, in our DFT code, with steps from PET-MAD (96 atoms): 1,121 s on 8 vCPUs (Intel Xeon).", "r²SCAN single points in our DFT code, with a search for lower electronic states (96 atoms): 564 s on 8 vCPUs (Intel Xeon).", "the phases, bands and saddle relaxed again in PBEsol, in our DFT code, with steps from PET-MAD (96 atoms): 579 s on 8 vCPUs (Intel Xeon).", "PBEsol single points in our DFT code, with a search for lower electronic states (96 atoms): 103 s on 8 vCPUs (Intel Xeon).", "the phases, bands and saddle relaxed again in LDA, in our DFT code, with steps from PET-MAD (96 atoms): 372 s on 8 vCPUs (Intel Xeon).", "LDA single points in our DFT code, with a search for lower electronic states (96 atoms): 146 s on 8 vCPUs (Intel Xeon).", "HSE06 single points in our DFT code, with a search for lower electronic states (96 atoms): 1,974 s on 16 vCPUs (Intel Xeon)."]}